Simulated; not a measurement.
{"formula": "ZnGaAl14", "space_group": "Amm2", "property": "relaxed structure and formation energy", "method": {"name": "r²SCAN", "program": "dft", "known_error": "On alloys and other crystals with few anions or none in our tests, it missed measured formation enthalpies by 0.05 eV per atom and volumes by 1.5% on average. Its competing phases and elements may have used any of our builds. Put on one zero, their energies agreed within 0.13 meV per atom in nine of ten, but about one magnetic run in fifty ended in another state."}, "notes": ["A learned potential took the relaxation's first steps, and DFT finished it. No distortion of lower symmetry was looked for, except any that an order of spins or orbitals brings, so the crystal may be unstable against one.", "The hull is built from a list of measured and predicted phases of these elements, in the same method. Most of those were relaxed by a learned potential and then loosely by DFT, which in a few left the potential's cell as it was.", "The states at the Fermi level are averaged over about 0.1 eV.", "A label such as Al1 counts that element's sites, in the structure's order.", "The formation energy is relative to hcp Zn, α-Ga and fcc Al.", "Our list of phases has no other structure of this formula, so none was compared."], "structure": {"cell": {"a": 9.244, "b": 5.646, "c": 9.766}, "sites": [["Zn", "2a", 0, 0, 0], ["Ga", "2a", 0, 0, 0.4989], ["Al", "2b", 0.5, 0, 0.3335], ["Al", "2b", 0.5, 0, 0.8337], ["Al", "4c", 0.2485, 0, 0.1669], ["Al", "4c", 0.2503, 0, 0.6673], ["Al", "4d", 0, 0.2495, 0.7497], ["Al", "4e", 0.5, 0.2495, 0.0837], ["Al", "8f", 0.2493, 0.249, 0.9168]], "relaxed_in": "r²SCAN", "before_relaxation": {"source": "a calculated one from the Alexandria database", "space_group": "Amm2", "cell": {"a": 9.421, "b": 5.708, "c": 9.87}, "sites": [["Zn", "2a", 0, 0, 0], ["Ga", "2a", 0, 0, 0.4991], ["Al", "2b", 0.5, 0, 0.3334], ["Al", "2b", 0.5, 0, 0.8338], ["Al", "4c", 0.2475, 0, 0.1671], ["Al", "4c", 0.2499, 0, 0.6673], ["Al", "4d", 0, 0.2491, 0.7501], ["Al", "4e", 0.5, 0.2492, 0.0836], ["Al", "8f", 0.2489, 0.249, 0.9169]]}}, "values": {"formation_energy_eV_per_atom": 0.034, "energy_above_hull_meV_per_atom": 34, "cohesive_energy_eV_per_atom": 3.38, "band_gap_eV": 0.0, "states_at_fermi_level_per_eV_per_atom": 0.37, "unenhanced_sommerfeld_coefficient_mJ_per_K2_per_mol_of_atoms": 0.87, "density_g_per_cm3": 3.34, "volume_Å3_per_atom": 15.93, "magnetic_order": "none", "dimensions_of_bonding": 3, "is_polar": true, "nearest_neighbours_Å": {"Al–Al": 2.81, "Ga–Al": 2.81, "Zn–Al": 2.82}, "neighbours": {"Zn": "10 Al at 2.82 Å and 2 Ga at 2.82 Å [anticuboctahedron]", "Ga": "10 Al at 2.81 to 2.84 Å and 2 Zn at 2.82 Å [anticuboctahedron]", "Al1, Al2 and Al6": "12 Al at 2.82 to 2.84 Å [anticuboctahedron]", "Al3": "11 Al (8 at 2.82 and 3 at 2.84 Å) and 1 Zn at 2.82 Å [cuboctahedron]", "Al4": "11 Al (2 at 2.81, 3 at 2.82 and 6 at 2.83 Å) and 1 Ga at 2.84 Å [cuboctahedron]", "Al5": "2 Ga at 2.81 and 2.83 Å, 8 Al (5 at 2.82 and 3 at 2.83 Å) and 2 Zn at 2.82 Å [anticuboctahedron]", "Al7": "10 Al at 2.81 to 2.84 Å, 1 Zn at 2.82 Å and 1 Ga at 2.82 Å [cuboctahedron]"}, "lowest_mixture_of_other_formulas": [{"formula": "Al", "share_of_atoms": 0.875}, {"formula": "Ga", "share_of_atoms": 0.062}, {"formula": "Zn", "share_of_atoms": 0.062}], "energy_above_that_mixture_meV_per_atom": 34}, "notes_on_the_results": {"notes": ["The relaxed crystal is itself among the listed phases, one from Alexandria.", "No moments survive from a start with parallel spins."]}, "run_times": {"relaxation_and_ground_state": ["The learned potential PET-MAD, first guess at the structure, which DFT may not use (16 atoms): 10 s on 4 vCPUs (AMD EPYC).", "r²SCAN single point, 2 runs (16 atoms): 15 s (128 k-points, light settings) and 20 s (48 k-points, spin-polarised) on 4 vCPUs (AMD EPYC).", "r²SCAN single point, 2 runs (16 atoms): 9 s (128 k-points, spin-polarised, light settings) and 11 s (864 k-points) on 16 vCPUs (AMD EPYC).", "r²SCAN relaxation, 2 runs (16 atoms, 5 steps): 12 s (180 k-points) and 35 s (864 k-points) on 16 vCPUs (AMD EPYC).", "r²SCAN single point with band energies (16 atoms, 180 k-points, bands at 154 k-points): 13 s on 16 vCPUs (AMD EPYC).", "Together these used 24 vCPU-minutes."]}}